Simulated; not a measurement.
{"formula": "Sb2Se3", "space_group": "Pnma", "property": "point defect", "of": {"defect": "Se on Sb's site", "site": ["Sb", "4c", 0.0302, 0.25, 0.1709]}, "method": {"name": "r²SCAN+rVV10 supercell at one k-point, searched from several starting structures in PBEsol, corrected for its size, and set against HSE06's band edges, with the energies of the states that are stable or nearly so from a larger supercell of 120 atoms", "program": "VASP 6.6.1, with our DFT code for the band edges and the permittivity, and pydefect 0.10.1 for the correction", "known_error": "This sort of defect wasn't checked systematically, but donors' levels deeper than 0.1 eV were 0.4 eV from measured ones on average, and anion vacancies' 0.6 eV; formation energies were 0.5 eV off for Schottky and Frenkel pairs, nearly all in halides, and a like calculation of neutral oxygen vacancies was 0.8 eV off; those tests had no larger supercell."}, "notes": ["Only the nearest neighbours are listed, so longer bonds may be left out. An element's sites are numbered in the order in which the structure lists them.", "The remaining notes are on the crystal's structure and ground state.", "Without spin–orbit coupling, a narrow gap in r²SCAN+rVV10 of a compound of Sb, Te, Hg or Tl can be too wide as well as too narrow."], "structure": {"cell": {"a": 12.011, "b": 3.989, "c": 11.603}, "sites": [["Sb", "4c", 0.0302, 0.25, 0.1709], ["Sb", "4c", 0.3552, 0.25, 0.9615], ["Se", "4c", 0.0531, 0.25, 0.6287], ["Se", "4c", 0.2104, 0.25, 0.306], ["Se", "4c", 0.3721, 0.25, 0.5542]], "relaxed_in": "r²SCAN+rVV10", "starting_structure": "a measured one from the Crystallography Open Database"}, "values": {"host_band_gap_eV": 1.41, "stable_charges": [1, -1], "further_charges_may_be_stable": true, "transition_levels": [{"charges": "+1/-1", "above_valence_band_eV": 0.49, "below_conduction_band_eV": 0.92}], "formation_energy_with_fermi_level_at_valence_band_top_eV": {"+1": 0.34, "0": 0.88, "-1": 1.32}, "formation_energy_with_fermi_level_in_mid_gap_eV": 0.62, "growth_for_these_energies": {"favours_the_defect": "most", "chemical_potentials_from_elements_at_0_K_eV": {"Se": -0.01, "Sb": -0.71}, "in_equilibrium_with": ["solid SbSe₂ (structure by analogy)"]}, "opposite_growth": {"chemical_potentials_from_elements_at_0_K_eV": {"Se": -0.48, "Sb": 0.0}, "in_equilibrium_with": ["elemental Sb"], "adds_to_formation_energy_eV": 1.19}, "capture_of_a_carrier": {"charge_before": 1, "captures": "electron", "zero_phonon_line_eV": 0.86, "relaxation_energy_eV": 0.7, "mean_phonon_energy_meV": 11, "huang_rhys_factor": 61.9, "classical_barrier_to_nonradiative_capture_eV": 0.01, "emission_peak_if_radiative_eV": null, "emission_width_at_300_K_eV": null}}, "ground_state": {"method": "r²SCAN+rVV10", "program": "our DFT code", "energy_above_hull_meV_per_atom": 0, "magnetic_order": "none"}, "notes_on_the_results": {"notes": ["Charges from +1 to −1 were calculated, in a supercell of 60 atoms whose images lie 11.6 Å apart. There, at one mean-value k-point, away from Γ, VASP relaxed 26 defect structures with PBEsol, and then, with r²SCAN+rVV10, the best at each charge that the defect held. A relaxation stops, often at its first step in the second functional, once it is predicted to gain under 4 meV more in the first or 8 meV in the second, and that gain is counted. One that runs out of steps may have up to 50 meV left. The size correction (after Kumagai and Oba) uses a static permittivity of 13 to 111 by axis. Each of two sites of Sb had its own search through the charges. The numbers here are for the site Sb1, on which the defect costs least in r²SCAN+rVV10, to within 0.05 eV, at a charge of −1.", "Aligned by the mean electrostatic potential, HSE06's valence-band top lies 0.17 eV below r²SCAN+rVV10's, and its conduction-band bottom 0.15 eV above r²SCAN+rVV10's, whose gap is 1.08 eV with the supercell's settings. These values leave out spin–orbit coupling, which narrows the ground state's gap by 0.08 eV. Unless it is said below, a deep level stays put while those edges move, so its depth changes by that edge's shift.", "With r²SCAN+rVV10, VASP also relaxed the states that are stable or nearly so in a larger supercell, of 120 atoms whose images lie 16.7 Å apart, and corrected them likewise. That changed their energies by +0.03 eV at +1, −0.01 eV at 0 and +0.03 eV at −1. The results include those changes, while the structures, the relaxation that follows a capture and any other state's energy are the first cell's. Counting from the valence-band top, the first cell alone gave (+1/−1) at 0.49 eV.", "The level (+1/−1) takes more than one electron at once, but there the charge 0 lies 0.06 eV higher, so near that a negative U isn't shown.", "At a charge of +1, it has 5 Se at 2.40 to 3.32 Å, where Sb had 6 Se at 2.67 to 3.23 Å (of which 1 Se is now 3.58 Å away), and lies 0.5 Å off the site. At a charge of −1, it has 3 Se at 2.35 to 3.26 Å, where Sb had 6 Se at 2.67 to 3.23 Å (of which 3 Se are now 3.43 to 3.54 Å away), and lies 0.5 Å off the site.", "At a charge of +1 the defect can capture an electron from the conduction-band bottom, which frees 0.86 eV. The atoms then move, by 7.3 amu^½ Å in mass-weighted distance, and give 0.70 eV to phonons, so the emission peaks at 0.16 eV. Of that relaxation, 0.08 eV is the correction for the cell's size, mostly for the ions' polarisation beyond it. The motion and its forces are only those within the cell. By the forces that set off that motion, the phonons' mean energy is 11 meV, and so the Huang–Rhys factor is 62. That makes the band 0.21 eV wide at half its height in the cold, and 0.45 eV at 300 K. The two states' parabolas cross 0.01 eV up, which is the classical barrier to capture without light. Any error in HSE06's gap passes into these energies. This capture is at the level (+1/0), 0.55 eV above the valence-band top and 0.86 eV below the conduction-band bottom. That isn't among the levels above, since the state at a charge of 0 misses being stable by 0.06 eV where it comes nearest. In that state, with one unpaired electron and 62% of the atoms' spin on two Se, it has 4 Se at 2.35 to 3.35 Å, where Sb had 6 Se at 2.67 to 3.23 Å (of which 2 Se are now 3.03 to 3.54 Å away), and lies 0.5 Å off the site. Stiff modes rule the phonons' mean energy, so the Huang–Rhys factor is a lower bound. By these energies so much of what the capture frees goes to phonons that it would hardly give light, so its peak and width are only for information. In our tests in GaN, this method's emission peaks were 0.15 to 0.9 eV too low.", "The levels on the other site are only for information, and are from r²SCAN+rVV10's energies in the first supercell, counted from HSE06's valence-band top. On Sb2 it costs 0.35 eV more in mid-gap, and has (+1/−1) at 0.66 eV.", "With the Fermi level less than 0.09 eV below the conduction-band bottom its energy is below zero, so it would form until it had pushed the Fermi level back."]}, "run_times": {"this_property": ["Our DFT code, r²SCAN single point (20 atoms, 20 k-points): 16 s on 4 vCPUs (AMD EPYC).", "Our DFT code, r²SCAN single point (20 atoms, 84 k-points): 13 s on 16 vCPUs (AMD EPYC).", "Our DFT code, r²SCAN single point with band energies, 3 runs (20 atoms, 20 k-points): from 10 s (bands at 41 k-points) to 18 s (bands at 59 k-points) on 16 vCPUs (AMD EPYC), summing to 44 s.", "Our DFT code, r²SCAN single point with band energies (20 atoms, 32 k-points, bands at 4 k-points): 24 s on 4 vCPUs (AMD EPYC).", "Our DFT code, HSE06 single point with band energies (20 atoms, 32 k-points, bands at 4 k-points): 4.3 min on 32 vCPUs (AMD EPYC).", "Our DFT code, r²SCAN DFPT Γ-point phonons, permittivity and Born charges with their ground state (20 atoms, 40 k-points, 240-point k-mesh for the density and further k-points of its own for the field's response): 8.1 min on 16 vCPUs (AMD EPYC).", "Our DFT code, r²SCAN DFPT Γ-point phonons with their ground state (20 atoms, 162 k-points): 3.9 min on 16 vCPUs (AMD EPYC).", "pydefect, finite-size charge corrections, 27 runs: 2 to 4 s each on 4 vCPUs, summing to 75 s.", "Its runs, timed or not, include those on the perfect crystal, and any on an element, but not those behind its hull of competing phases."]}}